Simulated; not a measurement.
{"formula": "Cu3O2(AsO4)", "space_group": "Cmc2_1", "property": "altermagnetism and spin splitting", "method": {"name": "r²SCAN", "program": "dft", "known_error": "Its classing of a given order agreed with a second analysis for all 137 antiferromagnets in our tests, and r²SCAN overstated the largest splitting by 40% in the one metal that we set against photoemission (Yang et al., arXiv:2405.12575)."}, "notes": ["These values belong to the calculated collinear order, which may well not be the real one, and another order would have others.", "The remaining notes are on the crystal's structure and ground state.", "r²SCAN can choose the wrong magnetic order, or give one to a crystal that really has none."], "caution": "The crystal's structure or ground state is in some doubt; see the notes after the results.", "values": {"is_altermagnet": true, "largest_spin_moment_within_a_sphere_μB": 0.66, "wave_type": "d", "mean_splitting_in_the_top_1_eV_of_filled_states_eV": 0.027, "mean_splitting_in_the_bottom_1_eV_of_empty_states_eV": 0.033, "largest_splitting_in_those_filled_states_eV": 0.16, "is_clearly_below_other_sorts_of_order": false, "best_other_order_less_best_altermagnet_meV_per_magnetic_atom": 0.6}, "structure": {"cell": {"a": 8.083, "b": 11.538, "c": 5.214}, "sites": [["Cu", "4a", 0, 0.0077, 0], ["Cu", "8b", 0.1875, 0.3745, 0.1351], ["As", "4a", 0, 0.3009, 0.5831], ["O", "4a", 0, 0.3249, 0.9054], ["O", "4a", 0, 0.421, 0.3827], ["O", "8b", 0.1552, 0.0153, 0.7479], ["O", "8b", 0.17, 0.2328, 0.4738]], "relaxed_in": "r²SCAN", "starting_structure": "a calculated one from the Alexandria database"}, "ground_state": {"method": "r²SCAN", "program": "dft", "energy_above_hull_meV_per_atom": 70, "magnetic_order": "antiferromagnetic", "kind_of_order_is_decided_in_this_method": false}, "notes_on_the_results": {"notes": ["In the calculated order, spins are opposed in all of the Cu2–Cu2 pairs at 3.03 Å and in all at 3.90 Å. An element's sites are numbered as they come in the structure. The real crystal's pattern can be another.", "It is an altermagnet, of d-wave type. No translation or inversion takes one spin's atoms to the other's, but a mirror does. So the two spins' bands are split, with a sign that changes across two surfaces through Γ. Of the orders that were searched, the best that isn't an altermagnet lies within 1 meV per magnetic atom of it, which is too close to rank. An order that alternates from cell to cell is no altermagnet. For each of the 5 distinct ways to double the cell, the one that is most like this order was also run, with no atom moved from this order's own relaxed structure. The lowest of those, which alternates across the (021) planes, lies within 1 meV per magnetic atom of it, which is too close to rank. The energy that is given for the best other order counts the lowest of the doubled cells too.", "The splittings leave out spin–orbit coupling, and are between each band and the same band of the other spin at its k-point. A mean splitting is over a mesh of 1,009 k-points that is skewed to keep off the planes where symmetry allows no splitting. The largest splitting found in the top 1 eV of the filled states is 0.16 eV, between −0.59 and −0.43 eV from the valence top, at the zone-boundary point k = (0.5, 0.5, 0). Bands are paired in order of energy, which understates a splitting where they cross. Here k is in the reciprocal axes of the conventional cell.", "The remaining notes are on the crystal's structure and ground state.", "The magnetic order is undecided, since the lowest states are too close to rank with confidence.", "The gap depends on the order: in r²SCAN and on the same k-points, another state, with a net moment of 2.0 μB per formula unit, has a gap that is 0.05 eV narrower.", "Without a U, the gap in r²SCAN of a compound with moments on an open d shell can be several times too narrow."]}, "run_times": {"this_property": ["r²SCAN single point with band energies, 2 runs (20 atoms, 192 k-points, bands at 252 k-points, spin-polarised): 86 to 87 s each on 16 vCPUs (AMD EPYC).", "r²SCAN single point, 6 runs (spin-polarised): from 19 s (20 atoms, 96 k-points) to 55 s (40 atoms, 48 k-points) on 16 vCPUs (AMD EPYC), summing to 3.8 min.", "Together these used 1.8 vCPU-hours."]}}